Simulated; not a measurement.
{"formula": "In8SbAs7", "space_group": "F-43m", "property": "quasiparticle band gap", "method": {"name": "G₀W₀ from HSE06, without phonons or spin–orbit coupling", "program": "dft", "known_error": "We have no test from so narrow a gap in HSE06, and in our tests on six crystals whose gaps in r²SCAN are too narrow to start from, G₀W₀ from HSE06 without spin–orbit coupling was 0.1 to 0.5 eV wider than the measured gap."}, "notes": ["Whether the gap is direct is left open, since the calculated cell is nearly 8 copies of a smaller one, whose bands it folds together.", "Spin–orbit coupling on In and Sb can narrow the gap by tenths of an eV or more where their p or d states form a band edge, above all a degenerate one.", "The DFT code gives the quasiparticle levels, and our own scripts extrapolate them in plane waves and k-points and interpolate them onto a denser mesh of k-points."], "caution": "Some of these results are doubtful; see the notes after them.", "values": {"band_gap_eV": 0.3, "gap_type": null, "least_direct_gap_eV": null, "numerical_error_eV": 0.08, "quasiparticle_weight_at_valence_top": 0.75, "quasiparticle_weight_at_conduction_bottom": 0.77, "gap_between_the_same_states_in_HSE06_eV": 0.23, "gap_between_the_same_states_with_bare_exchange_eV": 4.6, "band_gap_with_spin_orbit_eV": null}, "structure": {"cell": {"a": 12.278}, "sites": [["In", "16e", 0.1295, 0.1295, 0.1295], ["In", "16e", 0.6247, 0.6247, 0.6247], ["Sb", "4a", 0, 0, 0], ["As", "4b", 0.5, 0.5, 0.5], ["As", "24g", 0.5005, 0.25, 0.25]], "relaxed_in": "r²SCAN+rVV10", "starting_structure": "an ordered model of a disordered alloy, made by putting other elements into a structure from the Materials Project or the Crystallography Open Database and relaxing it with the learned potential PET-OMat"}, "ground_state": {"method": "r²SCAN+rVV10", "program": "dft", "energy_above_hull_meV_per_atom": 12, "band_gap_eV": 0.0, "band_gap_with_spin_orbit_eV": 0.0, "magnetic_order": "none"}, "notes_on_the_results": {"notes": ["On 27 k-points, with the screening and the empty bands cut off at 100 eV, G₀W₀'s gap is an unconverged 0.32 eV. Extrapolating the mesh, from 16 and 27 points, changes that by +0.07 eV. Extrapolating the basis, by runs with harder PAW files and cutoffs of up to 260 eV on a coarser mesh, and by a remainder that is fitted to higher cutoffs in small cells, changes it by −0.08 eV. The numerical error is about ±0.08 eV, mostly from the k-mesh.", "A gap as narrow as HSE06's screens too strongly, and one step of GW from it is unreliable.", "The gap with spin–orbit coupling isn't given. The coupling's effect is taken from r²SCAN's band edges, and without a hybrid the crystal has hardly any gap.", "The remaining notes are on the crystal's structure and ground state.", "The ground state's bands, in r²SCAN+rVV10, touch or overlap only slightly, and that functional can close a real gap."]}, "run_times": {"this_property": ["G₀W₀@HSE06 quasiparticle energies with their ground state, 4 runs (16 atoms): from 34 s (1 k-point, 1,277 bands, 105 eV screening cutoff) to 2.0 min (3×3×3 k-mesh, 1,163 bands, 100 eV screening cutoff) on 16 vCPUs (AMD EPYC), summing to 4.7 min.", "G₀W₀@HSE06 quasiparticle energies with their ground state (16 atoms, 1 k-point, 1,163 bands, 100 eV screening cutoff): 48 s on 4 vCPUs (AMD EPYC).", "G₀W₀@HSE06 quasiparticle energies with their ground state (16 atoms, 1 k-point, 4,552 bands, 260 eV screening cutoff): 1.9 min on 60 vCPUs (Intel Xeon).", "r²SCAN+rVV10 single point with band energies (16 atoms, 5×5×5 k-mesh, bands at 3 k-points): 45 s on 4 vCPUs (Intel Xeon).", "r²SCAN single point, 2 runs (16 atoms): 17 s (3×3×3 k-mesh) and 56 s (6×6×6 k-mesh) on 4 vCPUs.", "r²SCAN single point with band energies, 2 runs (16 atoms, 5×5×5 k-mesh): 20 s (bands at 29 k-points) and 28 s (bands at 72 k-points) on 16 vCPUs (AMD EPYC).", "r²SCAN single point with band energies (16 atoms, 5×5×5 k-mesh, bands at 2 k-points): 27 s on 4 vCPUs (AMD EPYC).", "Together these used 3.6 vCPU-hours."]}}